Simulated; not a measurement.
{"formula": "Bi3VO7", "space_group": "P-1", "property": "relaxed structure and formation energy", "method": {"name": "r²SCAN", "program": "dft", "known_error": "On oxides and halides in our tests, it missed measured formation enthalpies by 0.07 eV per atom and volumes by 1% on average. Its competing phases and elements may have used any of our builds. Put on one zero, their energies agreed within 0.13 meV per atom in nine of ten, but about one magnetic run in fifty ended in another state."}, "notes": ["The values with spin–orbit coupling rest on a further run, with no atom moved. All the others leave it out. In our tests on four compounds of Pb, formation energies lay 0.12 eV per atom below measured enthalpies on average without the coupling, and 0.03 below with it.", "The hull is built from a list of measured and predicted phases of these elements, in the same method. Most of those were relaxed by a learned potential and then loosely by DFT, which in a few left the potential's cell as it was.", "In our tests the cohesive energies of 22 transition metals missed by 0.4 eV per atom on average, and a compound carries its elements' errors in proportion.", "Without spin–orbit coupling, which lowers free atoms of Tl, Pb, Bi and Po, the cohesive energy is too high.", "A label such as Bi1 counts that element's sites, in the structure's order.", "The formation energy is relative to rhombohedral Bi, bcc V and O₂ molecules.", "Another structure of this formula is level with the crystal within the error of learned potentials' estimate, and it wasn't calculated. The estimate rests on a structure that a learned potential relaxed, and DFT didn't.", "With spin–orbit coupling a gap in r²SCAN is usually too narrow, so it needn't be nearer the real one than the gap without."], "caution": "Some of these results are doubtful; see the notes after them.", "values": {"formation_energy_eV_per_atom": -1.767, "energy_above_hull_meV_per_atom": 0, "cohesive_energy_eV_per_atom": 4.62, "band_gap_eV": 2.94, "gap_is_direct": true, "least_direct_gap_eV": 2.94, "density_g_per_cm3": 7.63, "volume_Å3_per_atom": 15.63, "magnetic_order": "none", "formation_energy_with_spin_orbit_eV_per_atom": -1.641, "band_gap_with_spin_orbit_eV": 2.82, "least_direct_gap_with_spin_orbit_eV": 2.84, "dimensions_of_bonding": 3, "is_polar": false, "nearest_neighbours_Å": {"V–O": 1.64, "Bi–O": 2.1}, "neighbours": {"Bi1": "7 O (6 at 2.21 to 2.56 and 1 at 2.87 Å) [1 more O at 3.28 Å]", "Bi2 and Bi5": "6 O (3 at 2.13 to 2.26 and 3 at 2.60 to 2.88 Å) [more O from 3.16 Å]", "Bi3": "5 O at 2.10 to 2.41 Å", "Bi4": "6 O (5 at 2.19 to 2.50 and 1 at 2.84 Å) [1 more O at 3.05 Å]", "Bi6": "5 O (3 at 2.10 to 2.20 and 2 at 2.71 to 2.79 Å) [distorted BiO₃ trigonal pyramid; 2 more O at 3.11 to 3.16 Å]", "V1 and V2": "4 O at 1.64 to 1.76 Å [VO₄ tetrahedron, angles 103 to 114°]", "O1": "4 Bi (2 at 2.13 to 2.19 and 2 at 2.50 to 2.79 Å, the nearest two 114° apart)", "O2, O6 and O10": "3 Bi at 2.10 to 2.43 Å", "O3 and O8": "1 V at 1.75 to 1.76 Å and 2 Bi at 2.27 to 2.60 Å", "O4 and O5": "1 V at 1.72 to 1.73 Å and 1 Bi at 2.26 to 2.28 Å (V–O–Bi 121 to 174°)", "O7": "1 V at 1.64 Å and 1 Bi at 2.81 Å (V–O–Bi 135°)", "O9": "1 V at 1.70 Å and 2 Bi at 2.62 and 2.84 Å", "O11": "1 V at 1.72 Å and 2 Bi at 2.41 and 2.78 Å", "O12": "4 Bi (2 at 2.10 to 2.14, 1 at 2.56 and 1 at 2.88 Å, the nearest two 121° apart)", "O13": "1 V at 1.73 Å and 3 Bi (1 at 2.33, 1 at 2.71 and 1 at 2.87 Å)", "O14": "4 Bi (3 at 2.16 to 2.28 and 1 at 2.65 Å)"}, "shortest_distances_of_other_pairs_Å": {"Bi–Bi": 3.48, "Bi–V": 3.48}, "lowest_mixture_of_other_formulas": [{"formula": "Bi4V2O11", "space_group": "P2_1/c", "share_of_atoms": 0.696, "formation_energy_eV_per_atom": -1.881, "structure_is_from": "the Materials Project"}, {"formula": "Bi24V2O41", "space_group": "P222", "share_of_atoms": 0.304, "formation_energy_eV_per_atom": -1.446, "structure_is_from": "the Materials Project"}], "energy_above_that_mixture_meV_per_atom": -18}, "structure": {"cell": {"a": 5.735, "b": 8.55, "c": 14.206, "alpha": 81.47, "beta": 86.57, "gamma": 88.27}, "sites": [["Bi", "2i", 0.1842, 0.0118, 0.3929], ["Bi", "2i", 0.1896, 0.2445, 0.1292], ["Bi", "2i", 0.248, 0.6114, 0.3097], ["Bi", "2i", 0.257, 0.8641, 0.0445], ["Bi", "2i", 0.2928, 0.7343, 0.6562], ["Bi", "2i", 0.3324, 0.0754, 0.7865], ["V", "2i", 0.2414, 0.4605, 0.8669], ["V", "2i", 0.2605, 0.3115, 0.5488], ["O", "2i", 0.0199, 0.0531, 0.0838], ["O", "2i", -0.0064, 0.8292, 0.7334], ["O", "2i", 0.0136, 0.2346, 0.617], ["O", "2i", 0.0311, 0.4176, 0.7942], ["O", "2i", 0.1389, 0.6215, 0.9189], ["O", "2i", 0.1736, 0.9266, 0.5559], ["O", "2i", 0.2414, 0.5051, 0.5368], ["O", "2i", 0.302, 0.2478, 0.4371], ["O", "2i", 0.3038, 0.2974, 0.9461], ["O", "2i", 0.3223, 0.8178, 0.2139], ["O", "2i", 0.5134, 0.4859, 0.2046], ["O", "2i", 0.5098, 0.117, 0.2714], ["O", "2i", 0.5114, 0.7535, 0.3804], ["O", "2i", 0.4876, 0.9645, 0.915]], "relaxed_in": "r²SCAN", "before_relaxation": {"source": "a calculated one from the Open Quantum Materials Database", "space_group": "P-1", "cell": {"a": 5.588, "b": 8.423, "c": 14.153, "alpha": 81.07, "beta": 87.7, "gamma": 88.68}, "sites": [["Bi", "2i", 0.191, 0.0042, 0.393], ["Bi", "2i", 0.2128, 0.2346, 0.132], ["Bi", "2i", 0.2484, 0.6032, 0.3096], ["Bi", "2i", 0.2549, 0.85, 0.0458], ["Bi", "2i", 0.292, 0.7276, 0.6588], ["Bi", "2i", 0.3022, 0.067, 0.7892], ["V", "2i", 0.2584, 0.4659, 0.8719], ["V", "2i", 0.2602, 0.3167, 0.5442], ["O", "2i", 0.0011, 0.042, 0.0881], ["O", "2i", 0.0127, 0.8508, 0.7372], ["O", "2i", 0.0142, 0.236, 0.6192], ["O", "2i", 0.0522, 0.4398, 0.7864], ["O", "2i", 0.1582, 0.6206, 0.9302], ["O", "2i", 0.1886, 0.9318, 0.5573], ["O", "2i", 0.2434, 0.5166, 0.5385], ["O", "2i", 0.2899, 0.2641, 0.4272], ["O", "2i", 0.307, 0.2858, 0.9474], ["O", "2i", 0.3215, 0.8124, 0.2131], ["O", "2i", 0.4784, 0.4729, 0.1934], ["O", "2i", 0.4924, 0.1231, 0.2651], ["O", "2i", 0.4984, 0.7576, 0.3888], ["O", "2i", 0.4984, 0.9567, 0.915]]}}, "notes_on_the_results": {"notes": ["DFT reaches this structure both by itself and after a learned potential has taken the relaxation's first steps. No distortion of lower symmetry was looked for, except any that an order of spins or orbitals brings, so the crystal may be unstable against one.", "Through its 5 to 7 O, each Bi shares edges with 2 to 6 Bi, and corners with 1 to 5 Bi and 1 to 4 V. Through its 4 O, V1 shares corners with 6 Bi. Through its 4 O, V2 shares corners with 8 Bi.", "No moments survive from a start with parallel spins.", "The band gap is direct, at a point near k = (0.29, 0.34, 0.18). The valence bands are as high at a point near k = (0.23, 0.45, 0.11), to within 0.01 eV. Here k is in the reciprocal axes of the conventional cell.", "Its band edges weren't searched for again with spin–orbit coupling, so its gap with that may be too wide.", "Without spin–orbit coupling, a wide gap in r²SCAN of an oxide of Bi is typically within about 10% of the measured edge of absorption."]}, "run_times": {"relaxation_and_ground_state": ["The learned potential PET-OMat, first guess at the structure, which DFT may not use (44 atoms): 19 s on 4 vCPUs (AMD EPYC).", "r²SCAN single point (44 atoms, 16 k-points, spin-polarised): 30 s on 16 vCPUs (Intel Xeon).", "r²SCAN single point, 3 runs (44 atoms): from 21 s (12 k-points) to 99 s (72 k-points) on 4 vCPUs, summing to 2.7 min.", "r²SCAN relaxation, 2 runs (44 atoms, 11 steps): 74 s (16 k-points) and 2.7 min (12 k-points) on 4 vCPUs.", "r²SCAN single point with band energies (44 atoms, 16 k-points, bands at 81 k-points): 39 s on 16 vCPUs (AMD EPYC).", "r²SCAN single point with band energies, 2 runs (44 atoms, 16 k-points): 70 s (bands at 67 k-points) and 95 s (bands at 45 k-points) on 4 vCPUs.", "r²SCAN+SOC single point with band energies (44 atoms, 12 k-points, bands at 14 k-points): 43 s on 16 vCPUs (AMD EPYC).", "Together these used 69 vCPU-minutes."]}}